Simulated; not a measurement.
{"formula": "Sr3La3YTe8", "space_group": "R-3m", "property": "plasma frequency and Fermi velocity", "method": {"name": "r²SCAN+rVV10", "program": "The DFT code and BoltzTraP2 26.3.1", "known_error": "In our tests on 28 metals, its plasma frequencies missed the measured ones by 13% in the median and were mostly too high, most of all in the magnets Fe and FeSn, at 1.7 and 2.6 times the measured."}, "notes": ["BoltzTraP2 interpolated the bands from 338 irreducible k-points. The sums over the Fermi surface are at 300 K, without spin–orbit coupling. The plasma frequency is Drude's, unscreened. All electrons are taken to have one mean free path λ, which isn't calculated. Correlations that make electrons heavier are left out."], "values": {"plasma_frequency_eV": 2.65, "rms_fermi_velocity_1e5_m_per_s": 5.41, "resistivity_times_mean_free_path_1e-16_ohm_m2": 38.2, "lowest_plasma_frequency_eV": 2.57, "highest_plasma_frequency_eV": 2.69, "resistivity_times_mean_free_path_along_best_axis_1e-16_ohm_m2": 37.9, "resistivity_times_mean_free_path_along_worst_axis_1e-16_ohm_m2": 38.8}, "structure": {"cell": {"a": 9.127, "c": 22.924}, "sites": [["Sr", "9d", 0.5, 0, 0.5], ["La", "9e", 0.5, 0, 0], ["Y", "3a", 0, 0, 0], ["Te", "6c", 0, 0, 0.2511], ["Te", "18h", 0.1622, 0.8378, 0.079]], "relaxed_in": "r²SCAN+rVV10", "starting_structure": "a calculated one from the Alexandria database"}, "ground_state": {"method": "r²SCAN+rVV10", "program": "dft", "energy_above_hull_meV_per_atom": 35, "magnetic_order": "none"}, "notes_on_the_results": {"notes": ["The plasma frequency is 2.69 eV in the ab plane and 2.57 along c, with a root mean square of 2.65. On their own k-mesh, these sums have 0.34 states per eV and atom at the Fermi level.", "The resistivity times λ is 37.9 × 10⁻¹⁶ Ω m² in the ab plane and 38.8 along c, with a harmonic mean of 38.2.", "The remaining notes are on the crystal's structure and ground state.", "The ground state's Fermi level lies about 0.7 eV above a gap of about 1.4 eV, with 2 electrons between them for every 15 atoms."]}, "run_times": {"this_property": ["r²SCAN+rVV10 single point with band energies, 7 runs (15 atoms, 108 k-points): from 15 s (bands at 19 k-points) to 1.8 min (bands at 320 k-points) on 16 vCPUs, summing to 6.0 min.", "BoltzTraP2, band interpolation and Boltzmann transport, 4 runs (15 atoms): from 2 s (4 bands, 19 irreducible k-points) to 3 s (6 bands, 116 irreducible k-points) on 4 vCPUs (AMD EPYC), summing to 10 s.", "Together these used 96 vCPU-minutes."]}}